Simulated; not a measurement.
{"formula": "C6H5N3O3", "space_group": "P2_1/c", "property": "orbital make-up of the electronic states", "method": {"name": "r²SCAN+rVV10, with Löwdin's projections of the states", "program": "our DFT code", "known_error": "In our tests on 61 crystals, our DFT code and VASP agreed within 0.05 eV on a centre and 1 point on a share nine times in ten, but another choice of orbitals often changes a share by 10 to 60% of itself, and typically moves a centre by 0.1 eV, or by 0.3 for an early metal's d and 0.7 for a metal's p."}, "notes": ["Our DFT code projects the states on free atoms' orbitals, made orthogonal by Löwdin's method, and our own script averages over energy, so counts and shares are approximate.", "A shell's centre is the mean energy of the middle 80% of its filled states, over all its element's atoms, and its marks are the means around their 10% and 90% points. Its count includes its share of the bonds, so a formally empty shell has one too.", "Energies are from the valence-band top, and states are counted down to −12 eV. A shell may have gaps between its marks, so its centre is a mean and needn't be a level. Weight in a distant band can pull a mark far out, and the centre too.", "The shares of the highest filled and the lowest empty state are means over any states that are degenerate with them. Those within 0.3 eV can differ, since a flatter band nearby can outweigh that state.", "The rest of the states lies in shells that aren't named, such as most elements' outer s, or in no orbital, as between the atoms.", "The remaining notes are on the crystal's structure and ground state.", "In a crystal of molecules, the gap in r²SCAN+rVV10 was typically 35 to 45% narrower than by G₀W₀ in our tests."], "caution": "Some of these results are doubtful; see the notes after them.", "structure": {"cell": {"a": 6.131, "b": 13.152, "c": 8.823, "beta": 104.99}, "sites": [["C", "4e", 0.0723, 0.2015, 0.4017], ["C", "4e", 0.089, 0.1959, 0.8753], ["C", "4e", 0.2288, 0.0302, 0.3918], ["C", "4e", 0.2329, 0.1371, 0.3649], ["C", "4e", 0.403, 0.1762, 0.3027], ["C", "4e", 0.4103, 0.2202, 0.7803], ["H", "4e", 0.0278, 0.64, 0.6015], ["H", "4e", 0.0613, 0.6725, 0.0508], ["H", "4e", 0.2614, 0.0798, 0.8044], ["H", "4e", 0.4618, 0.6836, 0.7653], ["H", "4e", 0.4706, 0.6271, 0.2244], ["O", "4e", 0.2381, 0.5385, 0.2882], ["O", "4e", 0.2716, 0.5271, 0.5397], ["O", "4e", 0.268, 0.6751, 0.429], ["N", "4e", 0.2338, 0.5565, 0.9138], ["N", "4e", 0.2551, 0.1603, 0.8168], ["N", "4e", 0.2601, 0.5807, 0.4217]], "relaxed_in": "r²SCAN+rVV10", "starting_structure": "a measured one from the Crystallography Open Database"}, "values": {"filled_shells": {"C 2p": {"electrons_per_atom": 2.6, "centre_eV": -5.14, "lower_mark_eV": -9.3, "upper_mark_eV": -1.8}, "H 1s": {"electrons_per_atom": 0.6, "centre_eV": -6.48, "lower_mark_eV": -10.2, "upper_mark_eV": -4.1}, "O 2p": {"electrons_per_atom": 4.5, "centre_eV": -2.87, "lower_mark_eV": -8.0, "upper_mark_eV": -0.3}, "N 2p": {"electrons_per_atom": 2.9, "centre_eV": -5.31, "lower_mark_eV": -9.2, "upper_mark_eV": -2.3}}, "shares_within_0.3_eV_of_the_valence_band_top_percent": {"O 2p": 96, "C 2p": 2, "N 2p": 1, "the rest": 1}, "shares_within_0.3_eV_of_the_conduction_band_bottom_percent": {"C 2p": 63, "N 2p": 33, "O 2p": 1, "the rest": 3}, "shares_of_the_highest_filled_state_percent": {"O 2p": 95, "C 2p": 3, "N 2p": 1, "the rest": 1}, "shares_of_the_lowest_empty_state_percent": {"C 2p": 63, "N 2p": 33, "O 2p": 1, "the rest": 3}}, "ground_state": {"method": "r²SCAN+rVV10", "program": "our DFT code", "energy_above_hull_meV_per_atom": 482, "magnetic_order": "none"}, "notes_on_the_results": {"notes": ["What a shell has below the lowest energy that is counted, as in the 2s bands of N, O and F, is left out, so its count can be short. That limit may run through a band here, so the marks and centres of H 1s may depend on it.", "The remaining notes are on the crystal's structure and ground state.", "Its volume ends 8% smaller than in the measured structure from which it began. The calculation leaves out thermal and zero-point expansion."]}, "run_times": {"this_property": ["Our DFT code, r²SCAN+rVV10 single point with density of states (68 atoms, 45 k-points, 350-point k-mesh for the density of states): 2.4 min on 16 vCPUs (AMD EPYC)."]}}